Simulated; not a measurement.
{"formula": "Mn2Pd8S", "space_group": "P4/mmm", "property": "electric field gradients and quadrupole couplings", "method": {"name": "r²SCAN", "program": "dft", "known_error": "In our tests on 74 crystals, none a known magnet or with a U, 83 quadrupole couplings lay typically 10% from the measured ones, but small ones can be far off, and in four salts with nearly degenerate d orbitals Fe's Mössbauer splittings were mostly 1.6 to 3 times too large."}, "notes": ["The gradients are for atoms at rest. Vzz is the tensor's principal value of largest size. A coupling is the size of eQVzz/h, for the isotope's tabulated quadrupole moment Q (Stone, IAEA, INDC(NDS)-0833, 2021). A site's number counts its element's sites in the structure's order.", "The gradients are those of the magnetic state, whose order, uneven filling of the orbitals or slight distortion can give a site a gradient or an asymmetry that the structure's symmetry forbids. Where it makes a site's atoms differ, the largest is given. An NQR line leaves out the hyperfine field of that order, which would split it.", "The remaining notes are on the crystal's structure and ground state.", "r²SCAN can give a metal moments that are too large, or that the real one lacks, and can choose the wrong order."], "caution": "Some of these results are doubtful; see the notes after them.", "values": {"sites": {"Mn": {"Vzz_1e21_V_per_m2": -0.03}, "Pd1": {"Vzz_1e21_V_per_m2": null}, "Pd2": {"Vzz_1e21_V_per_m2": null}, "Pd3": {"Vzz_1e21_V_per_m2": null}, "S": {"Vzz_1e21_V_per_m2": null}}}, "structure": {"cell": {"a": 3.922, "c": 10.745}, "sites": [["Mn", "2g", 0, 0, 0.3227], ["Pd", "2e", 0, 0.5, 0.5], ["Pd", "2h", 0.5, 0.5, 0.318], ["Pd", "4i", 0, 0.5, 0.1362], ["S", "1c", 0.5, 0.5, 0]], "relaxed_in": "r²SCAN", "starting_structure": "a guess, made by putting other elements into another crystal's structure, and relaxing or resizing it with learned potentials"}, "ground_state": {"method": "r²SCAN", "program": "dft", "energy_above_hull_meV_per_atom": 1, "magnetic_order": "ferromagnetic"}, "notes_on_the_results": {"notes": ["In 10²¹ V/m², Vzz comes out as −3.43 (asymmetry 0.41) at Pd1, −2.64 (asymmetry 0.00) at Pd2 and −2.05 (asymmetry 0.27) at Pd3. That isn't given as a value, since it's what is left of large parts that cancel, on which our codes have disagreed.", "In 10²¹ V/m², Vzz comes out as +0.77 (asymmetry 0.00) at S. That isn't given as a value, since it changes much with the k-points.", "At Mn, a coarser mesh of k-points changes the gradient by 47%.", "By Löwdin's projections, Mn's d orbitals hold 5.42 electrons, and dxy + dx²−y² − (dxz + dyz)/2 − dz² is 0.00, with z along the axis of Vzz. These counts move charge from anions to cations, so they compare only between sites with like neighbours, and to about 0.03 electron. A positive imbalance makes Vzz more positive, but uneven p orbitals, which aren't counted, often outweigh it.", "At Mn the asymmetry comes out as 0.00, with Vzz along c, and 55Mn's coupling and highest NQR line as 0.273 and 0.082 MHz. Only Vzz is given as a value, and it shows only that the gradient is near zero, since in a metal so small a one may be mostly the k-mesh's noise."]}, "run_times": {"this_property": ["r²SCAN single point with electric field gradients, 2 runs (11 atoms, spin-polarised): 29 s (588 k-points) and 48 s (1,152 k-points) on 16 vCPUs (AMD EPYC).", "r²SCAN single point (11 atoms, 648 k-points, spin-polarised): 37 s on 16 vCPUs (AMD EPYC).", "Together these used 30 vCPU-minutes."]}}